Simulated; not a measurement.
{"formula": "MgAl2S4", "space_group": "Pnma", "property": "shifts of the vibrations at Γ with pressure", "method": {"name": "harmonic modes at Γ, from force constants by perturbation theory in r²SCAN, in cells with 2% less and more volume, with the shape and atoms relaxed", "program": "Our DFT code, with our own scripts for the modes and their slopes", "known_error": "In our tests on 14 insulators without moments, half of 62 measured slopes, all under 10 cm⁻¹ per GPa, were met within 0.4, and nine in ten within 1.1."}, "notes": ["A Grüneisen parameter is −d ln ν/d ln V, and a slope is that times the frequency over the bulk modulus, both at zero pressure and 0 K.", "In our tests, two codes' Grüneisen parameters differed by up to 0.15 for lines above 170 cm⁻¹, and mostly by up to 0.4 for those from 90 to 150, and none under 90 was compared. For a line near 90 cm⁻¹ that pressure softens fast, they were −5.9 and −4.4.", "Polar modes are taken at their transverse frequencies.", "The remaining notes are on the crystal's structure and ground state.", "The gap in r²SCAN is typically 20 to 30% too narrow, by our tests."], "caution": "The crystal's structure or ground state is in some doubt; see the notes after the results.", "structure": {"cell": {"a": 12.549, "b": 7.234, "c": 5.925}, "sites": [["Mg", "4c", 0.2347, 0.25, 0.4979], ["Al", "4a", 0, 0, 0], ["Al", "4c", 0.4149, 0.25, 0.91], ["S", "4c", 0.0739, 0.25, 0.7711], ["S", "4c", 0.4158, 0.25, 0.2868], ["S", "8d", 0.158, 0.5048, 0.2396]], "relaxed_in": "r²SCAN", "starting_structure": "a measured one from the Crystallography Open Database"}, "values": {"highest_mode_slope_cm-1_per_GPa": 6.3, "highest_mode_gruneisen_parameter": 0.87, "least_gruneisen_parameter_of_modes_from_50_cm-1": 0.2, "modes": [{"frequency_cm-1": 71, "symmetry": "Au", "allowed_in": "neither Raman nor infrared", "gruneisen_parameter": 1.5, "slope_cm-1_per_GPa": 1.6, "kinetic_energy_and_motion": "S 63%, Al 36%"}, {"frequency_cm-1": 80, "symmetry": "B3u", "allowed_in": "infrared", "gruneisen_parameter": 1.6, "slope_cm-1_per_GPa": 1.8, "kinetic_energy_and_motion": "S 62%, Al 38%"}, {"frequency_cm-1": 104, "symmetry": "Ag", "allowed_in": "Raman", "gruneisen_parameter": 0.4, "slope_cm-1_per_GPa": 0.7, "kinetic_energy_and_motion": "S 63%, Mg 24%"}, {"frequency_cm-1": 109, "symmetry": "B3g", "allowed_in": "Raman", "gruneisen_parameter": 0.5, "slope_cm-1_per_GPa": 0.8, "kinetic_energy_and_motion": "S 48%, Mg 44%"}, {"frequency_cm-1": 128, "symmetry": "B2g", "allowed_in": "Raman", "gruneisen_parameter": 0.2, "slope_cm-1_per_GPa": 0.4, "kinetic_energy_and_motion": "S 55%, Al 38%"}, {"frequency_cm-1": 130, "symmetry": "B1u", "allowed_in": "infrared", "gruneisen_parameter": 1.6, "slope_cm-1_per_GPa": 3.0, "kinetic_energy_and_motion": "S 64%, Al 32%"}, {"frequency_cm-1": 134, "symmetry": "Au", "allowed_in": "neither Raman nor infrared", "gruneisen_parameter": 0.2, "slope_cm-1_per_GPa": 0.4, "kinetic_energy_and_motion": "S 49%, Al 35%, Mg 16%"}, {"frequency_cm-1": 137, "symmetry": "B2u", "allowed_in": "infrared", "gruneisen_parameter": 0.3, "slope_cm-1_per_GPa": 0.7, "kinetic_energy_and_motion": "S 47%, Mg 33%, Al 21%"}, {"frequency_cm-1": 143, "symmetry": "Ag", "allowed_in": "Raman", "gruneisen_parameter": 0.5, "slope_cm-1_per_GPa": 0.9, "kinetic_energy_and_motion": "S 49%, Al 33%, Mg 18%"}, {"frequency_cm-1": 146, "symmetry": "Au", "allowed_in": "neither Raman nor infrared", "gruneisen_parameter": 0.2, "slope_cm-1_per_GPa": 0.5, "kinetic_energy_and_motion": "Al 57%, S 43%"}, {"frequency_cm-1": 150, "symmetry": "B1g", "allowed_in": "Raman", "gruneisen_parameter": 0.6, "slope_cm-1_per_GPa": 1.2, "kinetic_energy_and_motion": "S 54%, Al 37%"}, {"frequency_cm-1": 154, "symmetry": "B2u", "allowed_in": "infrared", "gruneisen_parameter": 0.5, "slope_cm-1_per_GPa": 1.2, "kinetic_energy_and_motion": "Al 60%, S 38%"}, {"frequency_cm-1": 159, "symmetry": "B1u", "allowed_in": "infrared", "gruneisen_parameter": 0.6, "slope_cm-1_per_GPa": 1.3, "kinetic_energy_and_motion": "S 39%, Mg 38%, Al 22%"}, {"frequency_cm-1": 159, "symmetry": "B3g", "allowed_in": "Raman", "gruneisen_parameter": 0.9, "slope_cm-1_per_GPa": 2.2, "kinetic_energy_and_motion": "S 78%, Al 22%"}, {"frequency_cm-1": 170, "symmetry": "B2u", "allowed_in": "infrared", "gruneisen_parameter": 0.68, "slope_cm-1_per_GPa": 1.6, "kinetic_energy_and_motion": "Al 47%, S 35%, Mg 18%"}, {"frequency_cm-1": 171, "symmetry": "B3u", "allowed_in": "infrared", "gruneisen_parameter": 0.98, "slope_cm-1_per_GPa": 2.4, "kinetic_energy_and_motion": "Mg 44%, S 32%, Al 24%"}, {"frequency_cm-1": 171, "symmetry": "B2g", "allowed_in": "Raman", "gruneisen_parameter": 1.09, "slope_cm-1_per_GPa": 2.7, "kinetic_energy_and_motion": "S 64%, Mg 18%, Al 17%"}, {"frequency_cm-1": 179, "symmetry": "B1u", "allowed_in": "infrared", "gruneisen_parameter": 1.16, "slope_cm-1_per_GPa": 3.0, "kinetic_energy_and_motion": "Mg 51%, S 31%, Al 18%"}, {"frequency_cm-1": 187, "symmetry": "Ag", "allowed_in": "Raman", "gruneisen_parameter": 1.53, "slope_cm-1_per_GPa": 4.1, "kinetic_energy_and_motion": "S 51%, Mg 48%"}, {"frequency_cm-1": 187, "symmetry": "B1g", "allowed_in": "Raman", "gruneisen_parameter": 1.54, "slope_cm-1_per_GPa": 4.1, "kinetic_energy_and_motion": "S 98%"}, {"frequency_cm-1": 187, "symmetry": "Au", "allowed_in": "neither Raman nor infrared", "gruneisen_parameter": 1.18, "slope_cm-1_per_GPa": 3.1, "kinetic_energy_and_motion": "Al 40%, Mg 32%, S 28%"}, {"frequency_cm-1": 194, "symmetry": "B1u", "allowed_in": "infrared", "gruneisen_parameter": 0.5, "slope_cm-1_per_GPa": 1.4, "kinetic_energy_and_motion": "Al 47%, S 32%, Mg 21%"}, {"frequency_cm-1": 194, "symmetry": "B3u", "allowed_in": "infrared", "gruneisen_parameter": 0.64, "slope_cm-1_per_GPa": 1.8, "kinetic_energy_and_motion": "Al 50%, S 27%, Mg 23%"}, {"frequency_cm-1": 198, "symmetry": "B3g", "allowed_in": "Raman", "gruneisen_parameter": 1.09, "slope_cm-1_per_GPa": 3.0, "kinetic_energy_and_motion": "S 69%, Mg 25%"}, {"frequency_cm-1": 199, "symmetry": "B2g", "allowed_in": "Raman", "gruneisen_parameter": 1.9, "slope_cm-1_per_GPa": 5.3, "kinetic_energy_and_motion": "S 76%, Mg 24%"}, {"frequency_cm-1": 208, "symmetry": "Ag", "allowed_in": "Raman", "gruneisen_parameter": 1.1, "slope_cm-1_per_GPa": 3.2, "kinetic_energy_and_motion": "S 62%, Mg 20%, Al 18%"}, {"frequency_cm-1": 208, "symmetry": "B1g", "allowed_in": "Raman", "gruneisen_parameter": 1.29, "slope_cm-1_per_GPa": 3.8, "kinetic_energy_and_motion": "S 99%"}, {"frequency_cm-1": 212, "symmetry": "Au", "allowed_in": "neither Raman nor infrared", "gruneisen_parameter": 1.23, "slope_cm-1_per_GPa": 3.7, "kinetic_energy_and_motion": "S 78%, Al 22%"}, {"frequency_cm-1": 212, "symmetry": "B3g", "allowed_in": "Raman", "gruneisen_parameter": 1.28, "slope_cm-1_per_GPa": 3.9, "kinetic_energy_and_motion": "S 92%"}, {"frequency_cm-1": 214, "symmetry": "B2u", "allowed_in": "infrared", "gruneisen_parameter": 0.63, "slope_cm-1_per_GPa": 1.9, "kinetic_energy_and_motion": "S 65%, Al 32%"}, {"frequency_cm-1": 220, "symmetry": "Ag", "allowed_in": "Raman", "gruneisen_parameter": 1.04, "slope_cm-1_per_GPa": 3.2, "kinetic_energy_and_motion": "S 76%, Mg 21%"}, {"frequency_cm-1": 220, "symmetry": "B1g", "allowed_in": "Raman", "gruneisen_parameter": 1.83, "slope_cm-1_per_GPa": 5.7, "kinetic_energy_and_motion": "Mg 76%, S 23%"}, {"frequency_cm-1": 221, "symmetry": "B2g", "allowed_in": "Raman", "gruneisen_parameter": 1.04, "slope_cm-1_per_GPa": 3.3, "kinetic_energy_and_motion": "S 68%, Mg 21%"}, {"frequency_cm-1": 230, "symmetry": "B2g", "allowed_in": "Raman", "gruneisen_parameter": 0.96, "slope_cm-1_per_GPa": 3.1, "kinetic_energy_and_motion": "S 78%, Mg 21%"}, {"frequency_cm-1": 240, "symmetry": "B1g", "allowed_in": "Raman", "gruneisen_parameter": 1.51, "slope_cm-1_per_GPa": 5.2, "kinetic_energy_and_motion": "S 98%"}, {"frequency_cm-1": 242, "symmetry": "B3u", "allowed_in": "infrared", "gruneisen_parameter": 1.3, "slope_cm-1_per_GPa": 4.5, "kinetic_energy_and_motion": "S 67%, Mg 22%"}, {"frequency_cm-1": 254, "symmetry": "B1u", "allowed_in": "infrared", "gruneisen_parameter": 1.43, "slope_cm-1_per_GPa": 5.2, "kinetic_energy_and_motion": "S 84%"}, {"frequency_cm-1": 254, "symmetry": "B3u", "allowed_in": "infrared", "gruneisen_parameter": 0.98, "slope_cm-1_per_GPa": 3.5, "kinetic_energy_and_motion": "S 82%"}, {"frequency_cm-1": 263, "symmetry": "Ag", "allowed_in": "Raman", "gruneisen_parameter": 2.77, "slope_cm-1_per_GPa": 10.3, "kinetic_energy_and_motion": "S 51%, Mg 46%"}, {"frequency_cm-1": 264, "symmetry": "B2u", "allowed_in": "infrared", "gruneisen_parameter": 1.95, "slope_cm-1_per_GPa": 7.3, "kinetic_energy_and_motion": "S 44%, Al 30%, Mg 26%"}, {"frequency_cm-1": 266, "symmetry": "Au", "allowed_in": "neither Raman nor infrared", "gruneisen_parameter": 2.06, "slope_cm-1_per_GPa": 7.8, "kinetic_energy_and_motion": "S 57%, Mg 30%"}, {"frequency_cm-1": 266, "symmetry": "B3g", "allowed_in": "Raman", "gruneisen_parameter": 2.19, "slope_cm-1_per_GPa": 8.3, "kinetic_energy_and_motion": "S 77%, Mg 23%"}, {"frequency_cm-1": 271, "symmetry": "B2g", "allowed_in": "Raman", "gruneisen_parameter": 2.12, "slope_cm-1_per_GPa": 8.2, "kinetic_energy_and_motion": "S 51%, Mg 46%"}, {"frequency_cm-1": 280, "symmetry": "B3u", "allowed_in": "infrared", "gruneisen_parameter": 2.23, "slope_cm-1_per_GPa": 8.9, "kinetic_energy_and_motion": "Mg 59%, S 34%"}, {"frequency_cm-1": 285, "symmetry": "Au", "allowed_in": "neither Raman nor infrared", "gruneisen_parameter": 1.72, "slope_cm-1_per_GPa": 7.0, "kinetic_energy_and_motion": "S 70%, Al 25%; stretches Al–S"}, {"frequency_cm-1": 286, "symmetry": "B2u", "allowed_in": "infrared", "gruneisen_parameter": 1.87, "slope_cm-1_per_GPa": 7.6, "kinetic_energy_and_motion": "S 76%, Al 24%; stretches Al–S"}, {"frequency_cm-1": 287, "symmetry": "Ag", "allowed_in": "Raman", "gruneisen_parameter": 1.34, "slope_cm-1_per_GPa": 5.5, "kinetic_energy_and_motion": "S 84%"}, {"frequency_cm-1": 288, "symmetry": "B1u", "allowed_in": "infrared", "gruneisen_parameter": 2.24, "slope_cm-1_per_GPa": 9.2, "kinetic_energy_and_motion": "S 56%, Mg 39%"}, {"frequency_cm-1": 290, "symmetry": "B2u", "allowed_in": "infrared", "gruneisen_parameter": 1.97, "slope_cm-1_per_GPa": 8.1, "kinetic_energy_and_motion": "S 55%, Al 40%; stretches Al–S"}, {"frequency_cm-1": 296, "symmetry": "Au", "allowed_in": "neither Raman nor infrared", "gruneisen_parameter": 1.86, "slope_cm-1_per_GPa": 7.8, "kinetic_energy_and_motion": "S 54%, Al 40%; stretches Al–S"}, {"frequency_cm-1": 302, "symmetry": "B1u", "allowed_in": "infrared", "gruneisen_parameter": 1.15, "slope_cm-1_per_GPa": 4.9, "kinetic_energy_and_motion": "Al 48%, S 44%; stretches Al–S"}, {"frequency_cm-1": 303, "symmetry": "B3u", "allowed_in": "infrared", "gruneisen_parameter": 1.26, "slope_cm-1_per_GPa": 5.4, "kinetic_energy_and_motion": "S 60%, Al 39%; stretches Al–S"}, {"frequency_cm-1": 306, "symmetry": "B3g", "allowed_in": "Raman", "gruneisen_parameter": 1.07, "slope_cm-1_per_GPa": 4.6, "kinetic_energy_and_motion": "S 94%"}, {"frequency_cm-1": 308, "symmetry": "B1g", "allowed_in": "Raman", "gruneisen_parameter": 1.0, "slope_cm-1_per_GPa": 4.4, "kinetic_energy_and_motion": "S 87%"}, {"frequency_cm-1": 309, "symmetry": "B2g", "allowed_in": "Raman", "gruneisen_parameter": 1.05, "slope_cm-1_per_GPa": 4.6, "kinetic_energy_and_motion": "S 69%, Mg 18%"}, {"frequency_cm-1": 316, "symmetry": "B2u", "allowed_in": "infrared", "gruneisen_parameter": 1.78, "slope_cm-1_per_GPa": 8.0, "kinetic_energy_and_motion": "Al 63%, S 37%; stretches Al–S"}, {"frequency_cm-1": 320, "symmetry": "B3u", "allowed_in": "infrared", "gruneisen_parameter": 1.19, "slope_cm-1_per_GPa": 5.4, "kinetic_energy_and_motion": "S 55%, Al 42%; stretches Al–S"}, {"frequency_cm-1": 320, "symmetry": "Au", "allowed_in": "neither Raman nor infrared", "gruneisen_parameter": 1.36, "slope_cm-1_per_GPa": 6.2, "kinetic_energy_and_motion": "Al 71%, S 22%; stretches Al–S"}, {"frequency_cm-1": 320, "symmetry": "B1u", "allowed_in": "infrared", "gruneisen_parameter": 1.29, "slope_cm-1_per_GPa": 5.9, "kinetic_energy_and_motion": "S 62%, Al 34%; stretches Al–S"}, {"frequency_cm-1": 333, "symmetry": "Ag", "allowed_in": "Raman", "gruneisen_parameter": 1.26, "slope_cm-1_per_GPa": 6.0, "kinetic_energy_and_motion": "S 71%, Al 21%"}, {"frequency_cm-1": 337, "symmetry": "B3u", "allowed_in": "infrared", "gruneisen_parameter": 1.51, "slope_cm-1_per_GPa": 7.2, "kinetic_energy_and_motion": "S 51%, Al 46%; stretches Al–S"}, {"frequency_cm-1": 339, "symmetry": "B1u", "allowed_in": "infrared", "gruneisen_parameter": 0.99, "slope_cm-1_per_GPa": 4.8, "kinetic_energy_and_motion": "Al 49%, S 47%; stretches Al–S"}, {"frequency_cm-1": 351, "symmetry": "B1u", "allowed_in": "infrared", "gruneisen_parameter": 1.12, "slope_cm-1_per_GPa": 5.6, "kinetic_energy_and_motion": "S 53%, Al 46%; stretches Al–S"}, {"frequency_cm-1": 354, "symmetry": "B2g", "allowed_in": "Raman", "gruneisen_parameter": 1.07, "slope_cm-1_per_GPa": 5.4, "kinetic_energy_and_motion": "S 62%, Mg 31%"}, {"frequency_cm-1": 372, "symmetry": "B3u", "allowed_in": "infrared", "gruneisen_parameter": 0.87, "slope_cm-1_per_GPa": 4.6, "kinetic_energy_and_motion": "Al 52%, S 28%, Mg 20%"}, {"frequency_cm-1": 372, "symmetry": "Ag", "allowed_in": "Raman", "gruneisen_parameter": 0.77, "slope_cm-1_per_GPa": 4.1, "kinetic_energy_and_motion": "S 99%"}, {"frequency_cm-1": 380, "symmetry": "B2g", "allowed_in": "Raman", "gruneisen_parameter": 0.94, "slope_cm-1_per_GPa": 5.1, "kinetic_energy_and_motion": "S 86%"}, {"frequency_cm-1": 392, "symmetry": "B3u", "allowed_in": "infrared", "gruneisen_parameter": 1.23, "slope_cm-1_per_GPa": 6.8, "kinetic_energy_and_motion": "S 64%, Al 34%; stretches Al–S"}, {"frequency_cm-1": 402, "symmetry": "B1u", "allowed_in": "infrared", "gruneisen_parameter": 1.22, "slope_cm-1_per_GPa": 7.0, "kinetic_energy_and_motion": "Al 50%, S 43%; stretches Al–S"}, {"frequency_cm-1": 425, "symmetry": "Ag", "allowed_in": "Raman", "gruneisen_parameter": 0.69, "slope_cm-1_per_GPa": 4.2, "kinetic_energy_and_motion": "Al 53%, S 47%; stretches Al–S"}, {"frequency_cm-1": 429, "symmetry": "B2g", "allowed_in": "Raman", "gruneisen_parameter": 0.65, "slope_cm-1_per_GPa": 3.9, "kinetic_energy_and_motion": "Al 53%, S 47%; stretches Al–S"}, {"frequency_cm-1": 454, "symmetry": "B3g", "allowed_in": "Raman", "gruneisen_parameter": 0.69, "slope_cm-1_per_GPa": 4.5, "kinetic_energy_and_motion": "Al 58%, S 42%; stretches Al–S"}, {"frequency_cm-1": 456, "symmetry": "B2u", "allowed_in": "infrared", "gruneisen_parameter": 0.69, "slope_cm-1_per_GPa": 4.5, "kinetic_energy_and_motion": "Al 58%, S 42%; stretches Al–S"}, {"frequency_cm-1": 466, "symmetry": "B1g", "allowed_in": "Raman", "gruneisen_parameter": 0.63, "slope_cm-1_per_GPa": 4.2, "kinetic_energy_and_motion": "Al 58%, S 40%; stretches Al–S"}, {"frequency_cm-1": 469, "symmetry": "B3u", "allowed_in": "infrared", "gruneisen_parameter": 0.59, "slope_cm-1_per_GPa": 3.9, "kinetic_energy_and_motion": "Al 58%, S 41%; stretches Al–S"}, {"frequency_cm-1": 476, "symmetry": "Au", "allowed_in": "neither Raman nor infrared", "gruneisen_parameter": 0.64, "slope_cm-1_per_GPa": 4.3, "kinetic_energy_and_motion": "Al 60%, S 37%; stretches Al–S"}, {"frequency_cm-1": 496, "symmetry": "Ag", "allowed_in": "Raman", "gruneisen_parameter": 0.97, "slope_cm-1_per_GPa": 6.9, "kinetic_energy_and_motion": "Al 54%, S 46%; stretches Al–S"}, {"frequency_cm-1": 498, "symmetry": "B2g", "allowed_in": "Raman", "gruneisen_parameter": 0.94, "slope_cm-1_per_GPa": 6.6, "kinetic_energy_and_motion": "Al 55%, S 45%; stretches Al–S"}, {"frequency_cm-1": 499, "symmetry": "B1u", "allowed_in": "infrared", "gruneisen_parameter": 0.83, "slope_cm-1_per_GPa": 5.9, "kinetic_energy_and_motion": "Al 62%, S 38%; stretches Al–S"}, {"frequency_cm-1": 505, "symmetry": "B1u", "allowed_in": "infrared", "gruneisen_parameter": 0.67, "slope_cm-1_per_GPa": 4.8, "kinetic_energy_and_motion": "Al 56%, S 43%; stretches Al–S"}, {"frequency_cm-1": 507, "symmetry": "B3u", "allowed_in": "infrared", "gruneisen_parameter": 0.87, "slope_cm-1_per_GPa": 6.3, "kinetic_energy_and_motion": "Al 64%, S 35%; stretches Al–S"}], "bulk_modulus_GPa": 70, "percent_change_of_axes_for_1_percent_of_volume": {"a": 0.42, "b": 0.35, "c": 0.23}}, "ground_state": {"method": "r²SCAN", "program": "our DFT code", "energy_above_hull_meV_per_atom": 0, "magnetic_order": "none"}, "notes_on_the_results": {"notes": ["A separate calculation of its harmonic spectrum, by frozen waves, found no imaginary mode at its own wavevectors.", "The remaining notes are on the crystal's structure and ground state.", "Only estimates put some other structures of this formula higher, so one may still be lower. They rest on stored DFT results in ABINIT's r²SCAN, shifted by a fit to the scale of our DFT code's r²SCAN. Only the shift depends on structures that a learned potential relaxed."]}, "run_times": {"this_property": ["Our DFT code, r²SCAN relaxation in a fixed cell, 6 runs (28 atoms, 105 k-points): from 15 s (2 steps) to 35 s (5 steps) on 16 vCPUs (AMD EPYC), summing to 2.5 min.", "Our DFT code, r²SCAN DFPT Γ-point phonons with their ground state, 3 runs (28 atoms, 16 k-points): 35 to 47 s each on 16 vCPUs (AMD EPYC), summing to 2.1 min.", "Together these used 74 vCPU-minutes."]}}